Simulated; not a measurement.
{"formula": "Cu3Si", "space_group": "Pm-3m", "property": "Raman spectrum", "method": {"name": "harmonic modes at Γ, from force constants by perturbation theory in r²SCAN", "program": "The DFT code, with our own scripts for the modes and their symmetries", "known_error": "In our tests on 8 metals, half of 23 measured Raman lines were met within 2.1%, but three were 13 to 15% off."}, "notes": ["The k-points can move a metal's low modes far: in our tests a denser mesh raised one by half in one metal, and made a large imaginary one real in another."], "caution": "The crystal's structure or ground state is in some doubt; see the notes after the results.", "values": {"lines_allowed_by_symmetry": 0, "strongest_line_cm-1": null, "strongest_line_percent_of_area": null, "strongest_line_efficiency_1e-9_per_cm_per_sr": 0, "total_efficiency_1e-9_per_cm_per_sr": 0, "lines": [], "optical_modes_by_where_symmetry_allows_them": {"infrared": "2T1u", "neither Raman nor infrared": "T2u"}}, "structure": {"cell": {"a": 3.596}, "sites": [["Cu", "3c", 0, 0.5, 0.5], ["Si", "1a", 0, 0, 0]], "relaxed_in": "r²SCAN", "starting_structure": "a calculated one from the Alexandria database"}, "ground_state": {"method": "r²SCAN", "program": "dft", "energy_above_hull_meV_per_atom": 36, "magnetic_order": "none"}, "notes_on_the_results": {"notes": ["There is no first-order Raman line. Weaker scattering by pairs of phonons isn't calculated.", "A separate calculation of its harmonic spectrum, by frozen waves, found no imaginary mode at its own wavevectors.", "The remaining notes are on the crystal's structure and ground state.", "Another structure of this formula, one built by analogy in space group Pmmn, lies 24 meV per atom below the crystal."]}, "run_times": {"this_property": ["r²SCAN DFPT Γ-point phonons with their ground state (4 atoms, 4,394 k-points): 4.3 min on 16 vCPUs (Intel Xeon)."]}}